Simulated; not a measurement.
{"formula": "C4H5AgN2", "space_group": "P2_1/c", "property": "Bader charges", "method": {"name": "r²SCAN+rVV10, with Bader's analysis of the density", "program": "our DFT code", "known_error": "In our tests on over 100 crystals, our DFT code's and VASP's mean charges of an element differed by 0.01 e in the median, and by about 0.3 e at most, in perchlorates, where our DFT code's match a calculation with all the electrons."}, "notes": ["Sites are numbered by element in the order of the structure's list, and are given only where an element's atoms differ by 0.05 e or more.", "A Bader charge is not an oxidation state: in a salt it's usually smaller, and in an alloy it also counts how the atoms share the space.", "Our own script averages the atoms' charges, and gives any maximum of the density on a bond between two like atoms of a non-metal or metalloid to those atoms.", "The remaining notes are on the crystal's structure and ground state.", "The gap in r²SCAN+rVV10 is typically 20 to 30% too narrow, by our tests."], "structure": {"cell": {"a": 7.372, "b": 5.81, "c": 12.807, "beta": 121.6}, "sites": [["Ag", "2a", 0, 0, 0], ["Ag", "2b", 0.5, 0, 0], ["C", "4e", 0.1565, 0.0655, 0.2717], ["C", "4e", 0.2646, 0.5464, 0.8818], ["C", "4e", 0.2666, 0.7368, 0.2443], ["C", "4e", 0.308, 0.5442, 0.1842], ["N", "4e", 0.1581, 0.5724, 0.685], ["N", "4e", 0.3353, 0.746, 0.3643], ["H", "4e", 0.0805, 0.2317, 0.2492], ["H", "4e", 0.1595, 0.4795, 0.1054], ["H", "4e", 0.2975, 0.4918, 0.9704], ["H", "4e", 0.3848, 0.0973, 0.7482], ["H", "4e", 0.4125, 0.598, 0.1517]], "relaxed_in": "r²SCAN+rVV10", "starting_structure": "a measured one from the Crystallography Open Database"}, "values": {"mean_charges_e": {"Ag": 0.51, "C": 0.45, "N": -1.29, "H": 0.06}, "charges_of_unlike_sites_e": {"C1": 0.38, "C2": 0.36, "C3": 1.06, "C4": -0.01, "H1": 0.1, "H2": 0.02, "H3": 0.08, "H4": 0.04, "H5": 0.04}, "mean_basin_volumes_Å3": {"Ag": 27.4, "C": 8.9, "N": 12.8, "H": 5.7}}, "ground_state": {"method": "r²SCAN+rVV10", "program": "our DFT code", "energy_above_hull_meV_per_atom": 194, "magnetic_order": "none"}, "notes_on_the_results": {"notes": ["The remaining notes are on the crystal's structure and ground state.", "Its volume ends 7% smaller than in the measured structure from which it began. The calculation leaves out thermal and zero-point expansion."]}, "run_times": {"this_property": ["Our DFT code, r²SCAN+rVV10 single point with Bader charges (48 atoms, 90 k-points): 21 s on 16 vCPUs (AMD EPYC)."]}}